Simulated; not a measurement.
{"formula": "AgAsF6", "space_group": "R-3", "property": "infrared spectrum", "method": {"name": "r²SCAN, from the harmonic vibrations at Γ and the Born charges", "program": "dft", "known_error": "In our tests of r²SCAN on 200 measured infrared and Raman lines of 41 crystals, half of the frequencies were within 1.6% and nine in ten within 7%, soft ones worst, but no intensity was compared with a measurement."}, "notes": ["By symmetry, the optical modes are 3Ag + 3Eg, seen in Raman spectra alone; and 4Au + 4Eu, seen in infrared spectra alone.", "Only a few kinds of bond are examined in naming a mode's motion, so it may also stretch others.", "The lines are at their harmonic, transverse frequencies. Stability away from Γ wasn't calculated. Intensities are areas, averaged over directions and for a mole of the formula as it's written. A relative one has the largest as 100, and is null where symmetry forbids the line. Brackets give the direction of the field that is absorbed. Only the main shares of the kinetic energy are given.", "The remaining notes are on the crystal's structure and ground state.", "r²SCAN puts Cu's and Ag's filled d levels too high, so such a compound's gap is typically 1 to 2 eV too narrow, and can close."], "structure": {"cell": {"a": 5.17, "c": 14.512}, "sites": [["Ag", "3a", 0, 0, 0], ["As", "3b", 0, 0, 0.5], ["F", "18f", 0.0377, 0.292, 0.4306]], "relaxed_in": "r²SCAN", "starting_structure": "a calculated one from the Alexandria database"}, "values": {"infrared_active_lines": 8, "strongest_line_cm-1": 658, "its_intensity_km_per_mol": 685, "total_intensity_km_per_mol": 1584, "highest_polar_longitudinal_frequency_cm-1": 728, "lines": [{"frequency_cm-1": 77, "symmetry": "Eg", "relative_intensity": null, "raman_active": true, "kinetic_energy": "F 100%", "motion": "turns AsF₆ groups"}, {"frequency_cm-1": 88, "symmetry": "Au (∥ c)", "relative_intensity": 5, "raman_active": false, "kinetic_energy": "Ag 61%, F 28%"}, {"frequency_cm-1": 91, "symmetry": "Eu (⊥ c)", "relative_intensity": 8, "raman_active": false, "kinetic_energy": "Ag 62%, F 24%"}, {"frequency_cm-1": 127, "symmetry": "Ag", "relative_intensity": null, "raman_active": true, "kinetic_energy": "F 100%", "motion": "turns AsF₆ groups"}, {"frequency_cm-1": 233, "symmetry": "Eu (⊥ c)", "relative_intensity": 0, "raman_active": false, "kinetic_energy": "F 99%", "motion": "bends AsF₆ groups"}, {"frequency_cm-1": 256, "symmetry": "Au (∥ c)", "relative_intensity": 2, "raman_active": false, "kinetic_energy": "F 98%", "motion": "bends AsF₆ groups"}, {"frequency_cm-1": 356, "symmetry": "Ag", "relative_intensity": null, "raman_active": true, "kinetic_energy": "F 100%", "motion": "bends AsF₆ groups"}, {"frequency_cm-1": 359, "symmetry": "Eg", "relative_intensity": null, "raman_active": true, "kinetic_energy": "F 100%", "motion": "bends AsF₆ groups"}, {"frequency_cm-1": 368, "symmetry": "Au (∥ c)", "relative_intensity": 17, "raman_active": false, "kinetic_energy": "F 64%, As 35%", "motion": "bends AsF₆ groups"}, {"frequency_cm-1": 376, "symmetry": "Eu (⊥ c)", "relative_intensity": 40, "raman_active": false, "kinetic_energy": "F 67%, As 33%", "motion": "bends AsF₆ groups"}, {"frequency_cm-1": 549, "symmetry": "Eg", "relative_intensity": null, "raman_active": true, "kinetic_energy": "F 100%", "motion": "stretches As–F antisymmetrically"}, {"frequency_cm-1": 657, "symmetry": "Ag", "relative_intensity": null, "raman_active": true, "kinetic_energy": "F 100%", "motion": "stretches As–F symmetrically"}, {"frequency_cm-1": 658, "symmetry": "Eu (⊥ c)", "relative_intensity": 100, "raman_active": false, "kinetic_energy": "F 73%, As 27%", "motion": "stretches As–F antisymmetrically"}, {"frequency_cm-1": 667, "symmetry": "Au (∥ c)", "relative_intensity": 57, "raman_active": false, "kinetic_energy": "F 71%, As 29%", "motion": "stretches As–F antisymmetrically"}]}, "ground_state": {"method": "r²SCAN", "program": "dft", "energy_above_hull_meV_per_atom": 0, "magnetic_order": "none"}, "notes_on_the_results": {"notes": ["The Born charges, as means over directions and each element's atoms, are 1.39 for Ag, 4.05 for As and −0.91 for F. A line's dipole needn't follow from the mean Born charges, since their principal values run from −1.43 to −0.61 for F."]}, "run_times": {"this_property": ["r²SCAN DFPT Γ-point phonons, permittivity and Born charges with their ground state (8 atoms, 162 k-points, further k-points of its own for the field's response): 29 s on 16 vCPUs (Intel Xeon)."]}}